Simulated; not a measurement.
{"formula": "La2Sc2Ge2N", "space_group": "I4/mmm", "property": "magnetic moments under pressure", "method": {"name": "r²SCAN, from cells of slightly less and more volume with the shape and atoms relaxed, at 0 K", "program": "dft", "known_error": "In our tests of r²SCAN on three strongly magnetic metals, the net moment's fall with pressure was within 12% of the measured one in two of them, but three times too small in YFe₂, and in 29 crystals whose d ln m/d ln V was 1 or more, another meta-GGA found no magnetic order in half, and typically differed by a factor of two in the rest."}, "notes": ["The remaining notes are on the crystal's structure and ground state.", "r²SCAN can give a metal moments that are too large, or that the real one lacks, and can choose the wrong order."], "caution": "The crystal's structure or ground state is in some doubt; see the notes after the results.", "values": {"log_moment_slope_with_log_volume": 0.78, "hydrostatic_bulk_modulus_GPa": 82.6}, "structure": {"cell": {"a": 4.388, "c": 16.104}, "sites": [["La", "4e", 0, 0, 0.1681], ["Sc", "4c", 0, 0.5, 0], ["Ge", "4e", 0, 0, 0.3767], ["N", "2a", 0, 0, 0]], "relaxed_in": "r²SCAN", "starting_structure": "a guess, made by putting other elements into another crystal's structure, and relaxing or resizing it with learned potentials"}, "ground_state": {"method": "r²SCAN", "program": "dft", "energy_above_hull_meV_per_atom": 0, "magnetic_order": "ferromagnetic", "kind_of_order_is_decided_in_this_method": false}, "notes_on_the_results": {"notes": ["With 2% less and more volume (steps of 0.02 in ln V), and the shape and atoms relaxed, in the same magnetic order, the pressure changes by +1.73 and −1.57 GPa, which is a bulk modulus of 82.6 GPa. Each 1% of volume changes a by 0.28% and c by 0.44%.", "The integral of the spin density's size, which is 0.15 μB per atom, changes by −1.65% when squeezed and by +1.46% when stretched, so d ln m/d ln V is 0.78. The net moment changes by −0.013 and +0.009 μB per formula unit.", "The remaining notes are on the crystal's structure and ground state.", "The magnetic order is undecided, since a rougher run with opposed spins, which are slight within the atomic spheres, ended near or below parallel spins and wasn't followed up."]}, "run_times": {"this_property": ["r²SCAN relaxation in a fixed cell, 5 runs (7 atoms, 576 k-points, spin-polarised): from 11 s (1 step) to 26 s (4 steps) on 16 vCPUs, summing to 97 s."]}}